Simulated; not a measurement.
{"formula": "Fe(OH)Br", "space_group": "C2/m", "property": "electric field gradients and quadrupole couplings", "method": {"name": "r²SCAN+U+rVV10 (U = 2.5 eV on Fe)", "program": "dft", "known_error": "In our tests on 74 crystals, none a known magnet or with a U, 83 quadrupole couplings lay typically 10% from the measured ones, but small ones can be far off, and in four salts with nearly degenerate d orbitals Fe's Mössbauer splittings were mostly 1.6 to 3 times too large."}, "notes": ["The gradients are for atoms at rest. Vzz is the tensor's principal value of largest size. A coupling is the size of eQVzz/h, for the isotope's tabulated quadrupole moment Q (Stone, IAEA, INDC(NDS)-0833, 2021).", "The gradients are those of the magnetic state, whose order, uneven filling of the orbitals or slight distortion can give a site a gradient or an asymmetry that the structure's symmetry forbids. Where it makes a site's atoms differ, the largest is given. An NQR line leaves out the hyperfine field of that order, which would split it.", "Our tests had no ²H. Where water or a CH₃, NH₃ or NH₄ group turns, a measured coupling is an average, and can be far smaller.", "The remaining notes are on the crystal's structure and ground state.", "In our tests on oxides, the gap in r²SCAN with a U missed measured ones by 0.5 eV on average, and was about as often too wide as too narrow.", "r²SCAN+U+rVV10 can choose the wrong magnetic order, or give one to a crystal that really has none."], "caution": "The crystal's structure or ground state is in some doubt; see the notes after the results.", "structure": {"cell": {"a": 11.76, "b": 3.548, "c": 5.993, "beta": 109.72}, "sites": [["Fe", "4i", 0.238, 0, 0.2733], ["O", "4i", 0.3325, 0, 0.6489], ["H", "4i", 0.4199, 0, 0.6996], ["Br", "4i", 0.1069, 0, 0.8192]], "relaxed_in": "r²SCAN+U+rVV10 (U = 2.5 eV on Fe)", "starting_structure": "a calculated one, made by putting other elements into a structure from the Materials Project or the Crystallography Open Database and relaxing it with the learned potential PET-OMat"}, "values": {"sites": {"Fe": {"Vzz_1e21_V_per_m2": 16.8, "asymmetry": 0.23}, "O": {"Vzz_1e21_V_per_m2": 10.5, "asymmetry": 0.3, "isotope": "17O", "quadrupole_coupling_size_MHz": 6.49, "highest_NQR_line_MHz": 1.91}, "H": {"Vzz_1e21_V_per_m2": 4.15, "asymmetry": 0.02, "isotope": "2H", "quadrupole_coupling_size_MHz": 0.287, "highest_NQR_line_MHz": 0.216}, "Br": {"Vzz_1e21_V_per_m2": -3.54, "asymmetry": 0.48, "Vzz_axis": "along b", "isotope": "79Br", "quadrupole_coupling_size_MHz": 26.4, "highest_NQR_line_MHz": 13.7}}}, "ground_state": {"method": "r²SCAN+U+rVV10", "program": "dft", "energy_above_hull_meV_per_atom": 0, "magnetic_order": "antiferromagnetic"}, "notes_on_the_results": {"notes": ["By Löwdin's projections, Br's p orbital along the axis of Vzz holds 1.88 electrons, and the two across it 1.86 each on average. These counts move charge from anions to cations, so they compare only between sites with like neighbours, and to about 0.03 electron. In our tests an imbalance of under 0.2 electron followed the gradient poorly.", "The remaining notes are on the crystal's structure and ground state.", "The lowest calculated mixture of competing phases rests on the fitted energy of Fe, with which that metal's compounds are usually off by 0.1 eV for each of its atoms, and seldom by over 0.3. Alloys and other metal-rich compounds of Fe are left out in r²SCAN+U+rVV10, and one of them might lower the mixture.", "The electrons with a U may settle in several states, and this is the lowest that a search found in this cell."]}, "run_times": {"this_property": ["r²SCAN+U+rVV10 single point with electric field gradients (16 atoms, 240 k-points, spin-polarised): 21 s on 16 vCPUs (AMD EPYC).", "r²SCAN+U+rVV10 single point (16 atoms, 240 k-points, spin-polarised): 77 s on 16 vCPUs (Intel Xeon).", "Together these used 26 vCPU-minutes."]}}